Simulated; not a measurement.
{"formula": "AsPS3", "space_group": "Ima2", "property": "electric field gradients and quadrupole couplings", "method": {"name": "r²SCAN+rVV10", "program": "dft", "known_error": "In our tests on 74 crystals, 83 quadrupole couplings of various elements lay typically 10% from the measured ones, and within 25% four times in five, though small ones can be far off."}, "notes": ["The gradients are for atoms at rest. Vzz is the tensor's principal value of largest size. A coupling is the size of eQVzz/h, for the isotope's tabulated quadrupole moment Q (Stone, IAEA, INDC(NDS)-0833, 2021). A site's number counts its element's sites in the structure's order.", "The remaining notes are on the crystal's structure and ground state.", "The gap in r²SCAN+rVV10 is typically 20 to 30% too narrow, by our tests."], "structure": {"cell": {"a": 6.319, "b": 7.033, "c": 12.229}, "sites": [["As", "4b", 0.25, 0.1797, 0], ["P", "4b", 0.25, 0.6672, 0.4755], ["S", "4b", 0.25, 0.7817, 0.6202], ["S", "8c", -0.0005, 0.7413, 0.3709]], "relaxed_in": "r²SCAN+rVV10", "starting_structure": "a calculated one from the Alexandria database"}, "values": {"sites": {"As": {"Vzz_1e21_V_per_m2": -17.5, "asymmetry": 0.41, "Vzz_axis": "at 66° to its shortest bond (to S)", "isotope": "75As", "quadrupole_coupling_size_MHz": 131, "highest_NQR_line_MHz": 67.5}, "P": {"Vzz_1e21_V_per_m2": -4.48, "asymmetry": 0.48}, "S1": {"Vzz_1e21_V_per_m2": 16.4, "asymmetry": 0.37, "isotope": "33S", "quadrupole_coupling_size_MHz": 27.5, "highest_NQR_line_MHz": 14.1}, "S2": {"Vzz_1e21_V_per_m2": -21.2, "asymmetry": 0.38, "isotope": "33S", "quadrupole_coupling_size_MHz": 35.6, "highest_NQR_line_MHz": 18.3}}}, "ground_state": {"method": "r²SCAN+rVV10", "program": "dft", "energy_above_hull_meV_per_atom": 103, "magnetic_order": "none"}, "notes_on_the_results": {"notes": ["By Löwdin's projections, As's p orbital along the axis of Vzz holds 1.15 electrons, and the two across it 0.83 each on average. These counts move charge from anions to cations, so they compare only between sites with like neighbours, and to about 0.03 electron. In our tests such counts followed large changes of a gradient, but not always those of about 10%."]}, "run_times": {"this_property": ["r²SCAN+rVV10 single point with electric field gradients (10 atoms, 147 k-points): 28 s on 4 vCPUs (AMD EPYC).", "r²SCAN+rVV10 single point (10 atoms, 147 k-points): 34 s on 4 vCPUs (AMD EPYC).", "Together these used 4.1 vCPU-minutes."]}}